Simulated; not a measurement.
{"formula": "Tl3Cd2I7", "space_group": "Pbam", "property": "orbital make-up of the electronic states", "method": {"name": "r²SCAN+rVV10, with Löwdin's projections of the states", "program": "our DFT code", "known_error": "In our tests on 61 crystals, our DFT code and VASP agreed within 0.05 eV on a centre and 1 point on a share nine times in ten, but another choice of orbitals often changes a share by 10 to 60% of itself, and typically moves a centre by 0.1 eV, or by 0.3 for an early metal's d and 0.7 for a metal's p."}, "notes": ["Our DFT code projects the states on free atoms' orbitals, made orthogonal by Löwdin's method, and our own script averages over energy, so counts and shares are approximate.", "A shell's centre is the mean energy of the middle 80% of its filled states, over all its element's atoms, and its marks are the means around their 10% and 90% points. Its count includes its share of the bonds, so a formally empty shell has one too.", "In our tests against measurement (in arXiv:1505.05245 and arXiv:2007.11150), r²SCAN put the d states of Zn and Cd 1.6 to 3.2 eV too high.", "Energies are from the valence-band top, and states are counted down to −17 eV. A shell may have gaps between its marks, so its centre is a mean and needn't be a level. Weight in a distant band can pull a mark far out, and the centre too.", "The shares of the highest filled and the lowest empty state are means over any states that are degenerate with them. Those within 0.3 eV can differ, since a flatter band nearby can outweigh that state.", "These states are calculated without spin–orbit coupling, which would split I 5p and Tl 6p.", "The remaining notes are on the crystal's structure and ground state.", "Without spin–orbit coupling, the gap in r²SCAN+rVV10 of a halide of Tl or Pb is typically about 10% too narrow.", "With spin–orbit coupling a gap in r²SCAN+rVV10 is usually too narrow, so it needn't be nearer the real one than the gap without."], "caution": "Some of these results are doubtful; see the notes after them.", "structure": {"cell": {"a": 13.508, "b": 14.867, "c": 4.533}, "sites": [["Tl", "2a", 0, 0, 0], ["Tl", "4g", 0.1129, 0.3546, 0], ["Cd", "4h", 0.2253, 0.6051, 0.5], ["I", "2d", 0, 0.5, 0.5], ["I", "4g", 0.1513, 0.6989, 0], ["I", "4h", 0.075, 0.1802, 0.5], ["I", "4h", 0.2011, 0.9306, 0.5]], "relaxed_in": "r²SCAN+rVV10", "starting_structure": "a calculated one from the Materials Project"}, "values": {"filled_shells": {"Tl 6s": {"electrons_per_atom": 2.0, "centre_eV": -4.04, "lower_mark_eV": -5.0, "upper_mark_eV": -0.6}, "Tl 6p": {"electrons_per_atom": 1.0, "centre_eV": null, "lower_mark_eV": null, "upper_mark_eV": -1.0}, "Cd 4d": {"electrons_per_atom": 10.0, "centre_eV": -8.23, "lower_mark_eV": -8.4, "upper_mark_eV": -8.1}, "I 5p": {"electrons_per_atom": 5.4, "centre_eV": -1.7, "lower_mark_eV": -3.7, "upper_mark_eV": -0.6}}, "shares_within_0.3_eV_of_the_valence_band_top_percent": {"I 5p": 74, "Tl 6s": 22, "Tl 6p": 2, "the rest": 1}, "shares_within_0.3_eV_of_the_conduction_band_bottom_percent": {"I 5p": 27, "Tl 6p": 1, "the rest": 72}, "shares_of_the_highest_filled_state_percent": {"I 5p": 70, "Tl 6s": 28, "Tl 6p": 1, "the rest": 1}, "shares_of_the_lowest_empty_state_percent": {"I 5p": 24, "the rest": 75}}, "ground_state": {"method": "r²SCAN+rVV10", "program": "our DFT code", "energy_above_hull_meV_per_atom": 12, "magnetic_order": "none"}, "notes_on_the_results": {"notes": ["Part of Tl 6p lies far down, among the s bands, which pull its lower mark down to −12.1 eV, and can pull its centre too, which comes out at −3.70 eV, so neither is given as a value.", "The rest of the states lies in shells that aren't named, such as most elements' outer s, or in no orbital, as between the atoms. At the conduction-band bottom it is so large that the named shells are a poor description. Most metals' empty p shells aren't projected on, so their neighbours' counts and shares take in part of that weight.", "The remaining notes are on the crystal's structure and ground state.", "The ground state's band edges weren't searched for again with spin–orbit coupling, so its gap with that may be too wide."]}, "run_times": {"this_property": ["Our DFT code, r²SCAN+rVV10 single point with density of states (24 atoms, 54 k-points, 192-point k-mesh for the density of states): 2.1 min on 16 vCPUs (AMD EPYC)."]}}